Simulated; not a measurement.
{"formula": "V2Pd9In", "space_group": "P4/mmm", "property": "magnetic ground state among collinear orders", "method": {"name": "r²SCAN", "program": "dft", "known_error": "On metals of V to Ni other than oxides and halides in our tests, it told rightly whether a magnet has a net moment or is an antiferromagnet in 82 of 96, made strong magnets' net moments 14% too large on average, and gave moments to 13 of 22 that have no magnetic order. Its competing phases and elements may have used any of our builds. Put on one zero, their energies agreed within 0.13 meV per atom in nine of ten, but about one magnetic run in fifty ended in another state."}, "notes": ["The moments are spins alone, and a site's is that within a sphere whose radius is about 0.4 of its atom's shortest bond.", "Plain r²SCAN's moments in the antiferromagnetic metals that we tested were about right where the measured ones are large, but 1 to 2 μB too high where those are about 2 μB or less. Plain r²SCAN also gives moments, small or large, to many metals that have no magnetic order."], "caution": "Some of these results are doubtful; see the notes after them.", "values": {"magnetic_order": "antiferromagnetic", "kind_of_order_is_decided_in_this_method": true, "net_moment_μB_per_formula_unit": 0.0, "site_moments_μB": {"V": [1.67, -1.67]}, "list_of_orders": [{"order": "the ground state's order (spins opposed in all of the V–V pairs at 3.90 Å, all at 3.96 Å and all at 7.87 Å)", "energy_meV_per_magnetic_atom": -51}, {"order": "spins opposed in all of the V–V pairs at 3.90 Å, all at 3.96 Å and none at 7.87 Å", "energy_meV_per_magnetic_atom": -51}, {"order": "spins opposed in all of the V–V pairs at 3.90 Å, none at 3.96 Å and all at 7.87 Å", "energy_meV_per_magnetic_atom": -39}, {"order": "spins opposed in none of the V–V pairs at 3.90 Å, all at 3.96 Å and all at 7.87 Å", "energy_meV_per_magnetic_atom": -28}, {"order": "parallel spins", "energy_meV_per_magnetic_atom": 0}]}, "structure": {"cell": {"a": 3.904, "c": 11.825}, "sites": [["V", "2g", 0, 0, 0.3326], ["Pd", "1c", 0.5, 0.5, 0], ["Pd", "2e", 0, 0.5, 0.5], ["Pd", "2h", 0.5, 0.5, 0.3381], ["Pd", "4i", 0, 0.5, 0.1769], ["In", "1a", 0, 0, 0]], "relaxed_in": "r²SCAN", "starting_structure": "a calculated one from the Alexandria database"}, "ground_state": {"method": "r²SCAN", "program": "dft", "energy_above_hull_meV_per_atom": 2}, "notes_on_the_results": {"notes": ["By their coarse meshes of k-points, the list's energies can be several meV off.", "Spins are opposed in all of the V–V pairs at 3.90 Å and in all at 3.96 Å.", "This is the lowest state found from 13 collinear starts. The list's distances and energies, per V, are from rougher runs with fewer k-points, on the structure relaxed from parallel spins. With the full k-points, and relaxed only where that promised a gain, this state lies 46 meV per V below parallel spins. Relaxing this order promised next to no gain, so its structure is the one to which the parallel start relaxed. The list leaves out further states, from −25 up."]}}